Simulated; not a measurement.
{"formula": "Sc6NiIn2", "space_group": "P-62m", "property": "plasma frequency and Fermi velocity", "method": {"name": "r²SCAN", "program": "The DFT code and BoltzTraP2 26.3.1", "known_error": "In our tests on 28 metals, its plasma frequencies missed the measured ones by 13% in the median and were mostly too high, most of all in the magnets Fe and FeSn, at 1.7 and 2.6 times the measured."}, "notes": ["BoltzTraP2 interpolated the bands from 100 irreducible k-points. The sums over the Fermi surface are at 300 K, without spin–orbit coupling. The plasma frequency is Drude's, unscreened. All electrons are taken to have one mean free path λ, which isn't calculated. Correlations that make electrons heavier are left out.", "These are the figures of the magnetic order that is given, and can change much with that order.", "The remaining notes are on the crystal's structure and ground state.", "r²SCAN can give a metal moments that are too large, or that the real one lacks, and can choose the wrong order."], "structure": {"cell": {"a": 8.139, "c": 3.482}, "sites": [["Sc", "3f", 0.3924, 0, 0], ["Sc", "3g", 0.7618, 0, 0.5], ["Ni", "1a", 0, 0, 0], ["In", "2d", "1/3", "2/3", 0.5]], "relaxed_in": "r²SCAN", "starting_structure": "a calculated one from the Alexandria database"}, "values": {"plasma_frequency_eV": 2.96, "rms_fermi_velocity_1e5_m_per_s": 3.25, "resistivity_times_mean_free_path_1e-16_ohm_m2": 21.3, "lowest_plasma_frequency_eV": 1.53, "highest_plasma_frequency_eV": 4.64, "resistivity_times_mean_free_path_along_best_axis_1e-16_ohm_m2": 9.4, "resistivity_times_mean_free_path_along_worst_axis_1e-16_ohm_m2": 57.7, "spin_polarisation_of_current_percent": 5}, "ground_state": {"method": "r²SCAN", "program": "dft", "energy_above_hull_meV_per_atom": 11, "magnetic_order": "ferromagnetic"}, "notes_on_the_results": {"notes": ["The plasma frequency is 1.53 eV in the ab plane and 4.64 along c, with a root mean square of 2.96.", "The resistivity times λ is 57.7 × 10⁻¹⁶ Ω m² in the ab plane and 9.40 along c, with a harmonic mean of 21.3.", "The mean plasma frequency is 2.15 eV for the majority spin and 2.03 eV for the minority spin, which add in squares. In these sums the two spins have 0.60 and 0.10 states per eV and atom, with root-mean-square velocities of 2.55 and 5.92 × 10⁵ m/s. With one relaxation time, the current's spin polarisation is 5%, in favour of the majority spin."]}, "run_times": {"this_property": ["r²SCAN single point with band energies, 3 runs (9 atoms, 504 k-points, spin-polarised): from 25 s (bands at 49 k-points) to 49 s (bands at 320 k-points) on 16 vCPUs (AMD EPYC), summing to 1.8 min.", "BoltzTraP2, band interpolation and Boltzmann transport, 2 runs (9 atoms, 14 bands): 4 s (49 irreducible k-points) and 4 s (100 irreducible k-points) on 4 vCPUs (AMD EPYC).", "Together these used 29 vCPU-minutes."]}}